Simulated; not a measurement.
{"formula": "HfIr2", "space_group": "I4_1/amd", "property": "plasma frequency and Fermi velocity", "method": {"name": "r²SCAN", "program": "The DFT code and BoltzTraP2 26.3.1", "known_error": "In our tests on 28 metals, its plasma frequencies missed the measured ones by 13% in the median and were mostly too high, most of all in the magnets Fe and FeSn, at 1.7 and 2.6 times the measured."}, "notes": ["BoltzTraP2 interpolated the bands from 273 irreducible k-points. The sums over the Fermi surface are at 300 K, without spin–orbit coupling. The plasma frequency is Drude's, unscreened. All electrons are taken to have one mean free path λ, which isn't calculated. Correlations that make electrons heavier are left out."], "structure": {"origin_choice": 2, "cell": {"a": 3.937, "c": 24.713}, "sites": [["Hf", "8e", 0, 0.25, 0.2982], ["Ir", "8e", 0, 0.25, 0.1247], ["Ir", "8e", 0, 0.25, 0.7931]], "relaxed_in": "r²SCAN", "starting_structure": "a calculated one from the Open Quantum Materials Database"}, "values": {"plasma_frequency_eV": 4.77, "rms_fermi_velocity_1e5_m_per_s": 5.17, "resistivity_times_mean_free_path_1e-16_ohm_m2": 11.5, "lowest_plasma_frequency_eV": 2.84, "highest_plasma_frequency_eV": 5.48, "resistivity_times_mean_free_path_along_best_axis_1e-16_ohm_m2": 8.72, "resistivity_times_mean_free_path_along_worst_axis_1e-16_ohm_m2": 32.3}, "ground_state": {"method": "r²SCAN", "program": "dft", "energy_above_hull_meV_per_atom": 0, "magnetic_order": "none"}, "notes_on_the_results": {"notes": ["The plasma frequency is 5.48 eV in the ab plane and 2.84 along c, with a root mean square of 4.77. On their own k-mesh, these sums have 0.52 states per eV and atom at the Fermi level.", "The resistivity times λ is 8.72 × 10⁻¹⁶ Ω m² in the ab plane and 32.3 along c, with a harmonic mean of 11.5."]}, "run_times": {"this_property": ["r²SCAN single point with band energies (12 atoms, 256 k-points, bands at 51 k-points): 22 s on 4 vCPUs (AMD EPYC).", "r²SCAN single point with band energies, 4 runs (12 atoms, 256 k-points): from 13 s (bands at 119 k-points) to 46 s (bands at 320 k-points) on 16 vCPUs (AMD EPYC), summing to 1.8 min.", "BoltzTraP2, band interpolation and Boltzmann transport, 3 runs (12 atoms, 12 bands): from 6 s (51 irreducible k-points) to 8 s (273 irreducible k-points) on 4 vCPUs (AMD EPYC), summing to 20 s.", "Together these used 31 vCPU-minutes."]}}